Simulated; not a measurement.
{"formula": "LiPuAg2Sb2", "space_group": "P-3m1", "property": "magnetic ground state among collinear orders", "method": {"name": "r²SCAN", "program": "dft", "known_error": "On compounds of Ce, Yb and the actinides in our tests, it told rightly whether a magnet has a net moment or is an antiferromagnet in 29 of 41, and gave moments to 30 of 43 that have no magnetic order."}, "notes": ["The moments are spins alone, and a site's is that within a sphere whose radius is about 0.4 of its atom's shortest bond.", "The values with spin–orbit coupling rest on a further run, with no atom moved and the spins started along c. All the others leave it out. A small change in an actinide's spin doesn't show that the coupling matters little.", "A partly filled 5f shell has several states in r²SCAN, and a calculation can end in one that is up to 0.1 eV per atom above the lowest, with another gap and another ranking of the magnetic orders. In our tests, r²SCAN's volumes for metals with moments on plutonium ran from 6% too small to 10% too large.", "The moments on plutonium are the spins alone, without the orbital moment, which opposes the spin and is usually as large or larger. The real moments on plutonium, and their order, may be quite different, and in many such metals they vanish. With five 5f electrons plutonium's real moment is about 1 μB at most, and with six it is zero, so a larger spin here doesn't mean a larger real moment.", "The fillings of the 5f orbitals in these states weren't compared, so some of the difference between them may not be a coupling of the spins.", "DFT can miss strong correlation in the 5f bands of plutonium, so the real states at the Fermi level may be quite different.", "r²SCAN can give a metal moments that are too large, or that the real one lacks, and can choose the wrong order."], "caution": "Some of these results are doubtful; see the notes after them.", "values": {"magnetic_order": "antiferromagnetic", "kind_of_order_is_decided_in_this_method": true, "net_moment_μB_per_formula_unit": 0.0, "site_moments_μB": {"Pu": [5.15, -5.15]}, "with_spin_orbit": {"sizes_of_spin_moments_μB": {"Pu": 4.94}}, "without_it_on_the_same_k_points": {"sizes_of_spin_moments_μB": {"Pu": 5.15}}, "list_of_orders_from_another_structure_or_filling": [{"order": "the ground state's order (spins opposed in 2/3 of the Pu–Pu pairs at 4.63 Å and none at 7.34 Å)", "energy_meV_per_magnetic_atom": -81}, {"order": "spins opposed in 2/3 of the Pu–Pu pairs at 4.63 Å and all at 7.34 Å", "energy_meV_per_magnetic_atom": -73}, {"order": "spins opposed in none of the Pu–Pu pairs at 4.63 Å and all at 7.34 Å", "energy_meV_per_magnetic_atom": -25}, {"order": "parallel spins", "energy_meV_per_magnetic_atom": 0}]}, "structure": {"cell": {"a": 4.633, "c": 7.356}, "sites": [["Li", "1a", 0, 0, 0], ["Pu", "1b", 0, 0, 0.5], ["Ag", "2d", "1/3", "2/3", 0.1481], ["Sb", "2d", "1/3", "2/3", 0.7411]], "relaxed_in": "r²SCAN", "starting_structure": "a calculated one from the Alexandria database"}, "ground_state": {"method": "r²SCAN", "program": "dft", "energy_above_hull_meV_per_atom": 12}, "notes_on_the_results": {"notes": ["By their coarse meshes of k-points, the list's energies can be several meV off.", "The runs in the list of orders had another structure, spin state or filling of the orbitals than the ground state, so their energies don't measure the coupling of its spins.", "Spins are opposed in 2/3 of the Pu–Pu pairs at 4.63 Å. The spins form alternating (100) layers, 4.0 Å apart.", "This is the lowest state found from four collinear starts. The list's distances and energies, per Pu, are from rougher runs with fewer k-points, on the structure to which parallel spins first relaxed. With the two compared states relaxed and with the full k-points, this state lies 34 meV per Pu below parallel spins.", "Parallel spins gain 90 meV per Pu by a distortion that changes the crystal's symmetry, to which an opposed order led, and the comparison allows for that. Much of that gain may come from another filling of the f orbitals, and not from the atoms' moves.", "In its magnetic order, a distortion strains the crystal by up to 1.2% and shifts atoms by up to 0.02 Å, which is averaged out in the structure that is given.", "Spin–orbit coupling takes the ground state's density of states at the Fermi level from 0.23 to 0.55 per eV per atom. So large a change may come from a sharp peak, and is then unreliable."]}}